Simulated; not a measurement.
{"title": "H₂Se(g) → SeH* + H*, at the two atoms of one dimer (bare As and bare As) on GaAs(001)-c(4×4)β", "sort": "dissociative adsorption", "process": "epitaxy on GaAs from the vapour, or its doping, pretreatment or contamination", "equation": "H₂Se(g) → SeH* + H*", "surface": "GaAs(001)-c(4×4)β: blocks of three As dimers on a whole layer of As. It is clean. The site is the two atoms of one dimer (As and As), which are bare. That dimer is the middle one of its block. In the equation, * marks a group on the surface.", "molecules": ["hydrogen selenide"], "series": [{"series": "dissociative adsorption, as the reaction changes (crystal: GaAs; face: (001)-c(4×4)β; cover of the other sites: none; at the two atoms of one dimer (bare As and bare As))", "what_changes": "the reaction", "here": "H₂Se(g) → SeH* + H*"}, {"series": "dissociative adsorption, as the face changes (reaction: H₂Se(g) → SeH* + H*; crystal: GaAs; cover of the other sites: none)", "what_changes": "the face", "here": "(001)-c(4×4)β, at the two atoms of one dimer (bare As and bare As)"}], "method": {"slab": "The slab has 8 atomic layers, and was built at the bulk's r²SCAN+rVV10 lattice constants. Its lowest two layers are held, as is the underside's ending of H on three dangling bonds in four. The top's reconstruction and cover were chosen, and weren't tested against others. For this record DFT relaxed all but the 28 held atoms of the slab's 74 (Ga₂₄As₃₈H₁₂), in a periodic cell of 11.30 by 11.30 Å at 90° (1.28 nm²) that is 27.5 Å high.", "dft": "Plane-wave PAW DFT in our DFT code, with a cutoff of 510 eV (around which the plane waves fade out), a 2×2 mesh of k-points shifted from Γ by 0.5 and 0.5 of a step, Gaussian smearing of 0.02 eV and a dipole correction. Each gas is one molecule in a box, at the same cutoff. Structures were converged on r²SCAN+rVV10's own forces, to 0.03 eV/Å unless a doubt says otherwise, by our optimiser, in which a learned potential only chooses the next point. Each energy is then a single point with a search for lower electronic states, magnetic ones included. The values in HSE06-D3(BJ), rev-vdW-DF2 and RPBE are such single points on r²SCAN+rVV10's structures, and not those methods' own minima or saddles. RPBE has no dispersion term, so can put a state that dispersion binds, as it does a large adsorbed molecule, far too high.", "search": "Paths were searched with the potential PET-MAD (PET-MAD-S 1.6, learned from r²SCAN without spin), with D3(BJ) added. From 2 choices of reacting atoms it relaxed 107 poses with the bonds half made, tried to climb from 13 of them to saddles, and drove the bonds from 10 other starts, and found 23 paths, repeats included. 2 of the lowest paths were then tried in DFT. The record gives one that runs downhill from the gas if there is one, and otherwise the lowest, preferring those without side reactions. Each saddle has a negative curvature in DFT, and was followed down on both sides. A lower path, or another reaction altogether, may exist. Any barrier between the gas and the path's start wasn't searched for in DFT.", "zero_point_terms": "They are harmonic, from the vibrations of 9 atoms at and around the reacting bonds, with all the others held. Each is for r²SCAN+rVV10's own states, and needn't suit a method whose value is between others.", "warnings": "The optimiser's points go through the program's interface for dynamics, which can warn of a trajectory's energy whenever the search jumps to an unrelated structure. A real change of electronic state at a given structure shows against its single point, and is then listed as a doubt."}, "known_errors": ["This sort of step missed our check against measurements. Against 3 measured activation energies of hydrides' and HCl's sticking on Si(001) and Ge(001), with zero-point terms added and the lowest of our mechanisms for each, r²SCAN+rVV10 was off by 0.33 eV on average (98% of their mean size), and too low in each. On the same structures the error was 0.26 eV (77%) in HSE06-D3(BJ), 0.21 eV (62%) in rev-vdW-DF2, 0.19 eV (57%) in RPBE. An apparent activation energy of sticking is only a rough measure of the saddle's energy from the gas.", "In 94 random steps of this kind, a second search with two to four times the tries found a path more than 0.1 eV lower, or one with no barrier, in 6, where barriers averaged 1.0 eV. Six slower ones hadn't ended, and neither search can find a mechanism that wasn't among its routes.", "On our structures, mostly of non-metals, VASP's single points repeated 133 of r²SCAN+rVV10's barriers to 0.008 eV on average (1% of their mean size), and 159 reaction energies to 0.012 eV (1%). A finer k-mesh moved such values by under 0.01 eV on average (under 1%), and by 0.17 eV at most.", "Energies are electronic ones, extrapolated to no smearing, with no zero-point, thermal or entropy terms and no spin–orbit coupling. They hold for this slab and coverage, and the slab's size wasn't varied for this case."], "reacting_bonds": {"site_and_mechanism": "SeH goes to a surface As atom and H to the other", "bonds_to_form": ["Se75–As6", "H76–As4"], "bonds_to_break": ["Se75–H76"], "bonds_free_to_break_or_stay": ["As4–As6"]}, "outcome": "One saddle was found on the path.", "values": [{"quantity": "barrier", "definition": "The energy of the saddle less that of the path's start.", "eV": {"r²SCAN+rVV10": 1.06, "HSE06-D3(BJ)": 1.12, "rev-vdW-DF2": 0.95, "RPBE": 1.1}, "agreement": "The slab's 3 methods with dispersion span 0.17 eV, or 16% of r²SCAN+rVV10's value.", "zero_point_term_to_add_eV": {"r²SCAN+rVV10": -0.04}}, {"quantity": "saddle's energy from the gas", "definition": "The energy of the saddle less that of the reactants apart. It's negative where the saddle lies below the gas's level.", "eV": {"r²SCAN+rVV10": 0.82, "HSE06-D3(BJ)": 0.79, "rev-vdW-DF2": 0.74, "RPBE": 1.19}, "agreement": "The slab's 3 methods with dispersion agree on the sign, and span 0.08 eV, or 10% of r²SCAN+rVV10's value. RPBE, without dispersion, has the same sign as r²SCAN+rVV10.", "zero_point_term_to_add_eV": {"r²SCAN+rVV10": -0.01}}, {"quantity": "reverse barrier", "definition": "The energy of the saddle less that of the path's end.", "eV": {"r²SCAN+rVV10": 0.23, "HSE06-D3(BJ)": 0.27, "rev-vdW-DF2": 0.18, "RPBE": 0.2}, "agreement": "The slab's 3 methods with dispersion span 0.09 eV, or 39% of r²SCAN+rVV10's value.", "zero_point_term_to_add_eV": {"r²SCAN+rVV10": -0.05}}, {"quantity": "largest rise", "definition": "Each method's own largest rise from one state to a later one, between the reactants and the products, among the states that it calculated. In r²SCAN+rVV10 it's from the path's start to the saddle.", "eV": {"r²SCAN+rVV10": 1.06, "HSE06-D3(BJ)": 1.12, "rev-vdW-DF2": 0.95, "RPBE": 1.19}, "agreement": "The slab's 3 methods with dispersion span 0.17 eV, or 16% of r²SCAN+rVV10's value.", "zero_point_term_to_add_eV": {"r²SCAN+rVV10": -0.04}}, {"quantity": "adsorption energy", "definition": "The energy of the path's start less that of the reactants apart. It's negative where the gas binds, before it reacts. Only places near the reacting sites were searched.", "eV": {"r²SCAN+rVV10": -0.24, "HSE06-D3(BJ)": -0.33, "rev-vdW-DF2": -0.21, "RPBE": 0.09}, "agreement": "The slab's 3 methods with dispersion agree on the sign, and span 0.12 eV, or 50% of r²SCAN+rVV10's value. RPBE, without dispersion, has the opposite sign to r²SCAN+rVV10.", "zero_point_term_to_add_eV": {"r²SCAN+rVV10": 0.03}}, {"quantity": "reaction energy", "definition": "The energy of the path's end less that of the reactants apart. It's negative where the step releases energy. The product is the minimum in which this path ends, and may not be the lowest.", "eV": {"r²SCAN+rVV10": 0.6, "HSE06-D3(BJ)": 0.53, "rev-vdW-DF2": 0.55, "RPBE": 0.99}, "agreement": "The slab's 3 methods with dispersion agree on the sign, and span 0.07 eV, or 12% of r²SCAN+rVV10's value. RPBE, without dispersion, has the same sign as r²SCAN+rVV10.", "zero_point_term_to_add_eV": {"r²SCAN+rVV10": 0.05}}, {"quantity": "reaction energy to the lowest product found", "definition": "The same equation's energy, to the lowest product of a separate search over sites and conformers, which was built by rule and relaxed by DFT. No path to that product was calculated. This case's series take this value. Its route or site, before it relaxed: SeH goes to a surface As atom and H to the other. In it As4 is bonded to H76, As10 and As11; As6 is bonded to Se75, As14 and As12; Se75 is bonded to H77 and As6; H76 is bonded to As4.", "eV": {"r²SCAN+rVV10": -0.49, "HSE06-D3(BJ)": -0.64, "rev-vdW-DF2": -0.38, "RPBE": 0.1}, "agreement": "The slab's 3 methods with dispersion agree on the sign, and span 0.26 eV, or 53% of r²SCAN+rVV10's value. RPBE, without dispersion, has the opposite sign to r²SCAN+rVV10."}], "rate_constants": {"about": "log₁₀ of rates in s⁻¹ over one saddle at one site, by harmonic transition-state theory. Each takes its method's energies, and r²SCAN+rVV10's quantum vibrations of the atoms that the zero-point terms cover, with those under 50 cm⁻¹ raised to that. The spread is that of the methods with dispersion. It isn't the whole error, since tunnelling, other paths, anharmonic motion and the other atoms' entropy are left out. None is given where a barrier is too low for the theory, or from a molecule that the method binds by under 3kT. They haven't been checked against measurements, and aren't rates of growth or etching.", "tables": [{"of": "From the gas over the saddle. It's for a free site and an ideal gas at 1 Torr, and holds while adsorbed molecules mostly desorb again. None is given where they would mostly fill the site.", "rates": [{"celsius": 400, "log10_per_second": {"r²SCAN+rVV10": -3.8, "HSE06-D3(BJ)": -3.6, "rev-vdW-DF2": -3.1, "RPBE": -6.5}, "spread_in_decades": 0.7}, {"celsius": 550, "log10_per_second": {"r²SCAN+rVV10": -2.5, "HSE06-D3(BJ)": -2.4, "rev-vdW-DF2": -2.0, "RPBE": -4.8}, "spread_in_decades": 0.5}, {"celsius": 700, "log10_per_second": {"r²SCAN+rVV10": -1.7, "HSE06-D3(BJ)": -1.5, "rev-vdW-DF2": -1.2, "RPBE": -3.6}, "spread_in_decades": 0.5}]}, {"of": "From the path's start over the saddle. The molecule can desorb instead, so this doesn't rank gases by how readily they react.", "rates": [{"celsius": 400, "log10_per_second": {"r²SCAN+rVV10": 4.0, "HSE06-D3(BJ)": 3.5, "rev-vdW-DF2": 4.8, "RPBE": null}, "spread_in_decades": 1.3}, {"celsius": 550, "log10_per_second": {"r²SCAN+rVV10": null, "HSE06-D3(BJ)": 5.0, "rev-vdW-DF2": null, "RPBE": null}}, {"celsius": 700, "log10_per_second": {"r²SCAN+rVV10": null, "HSE06-D3(BJ)": 6.0, "rev-vdW-DF2": null, "RPBE": null}}]}, {"of": "Backwards from the path's end over the saddle.", "rates": [{"celsius": 400, "log10_per_second": {"r²SCAN+rVV10": 11.5, "HSE06-D3(BJ)": 11.2, "rev-vdW-DF2": 11.8, "RPBE": 11.7}, "spread_in_decades": 0.6}, {"celsius": 550, "log10_per_second": {"r²SCAN+rVV10": 11.8, "HSE06-D3(BJ)": 11.5, "rev-vdW-DF2": 12.0, "RPBE": 11.9}, "spread_in_decades": 0.5}, {"celsius": 700, "log10_per_second": {"r²SCAN+rVV10": 12.0, "HSE06-D3(BJ)": 11.7, "rev-vdW-DF2": 12.2, "RPBE": 12.1}, "spread_in_decades": 0.5}]}]}, "states": {"about": "All of these are r²SCAN+rVV10's, unless a key names another method. An atom's number is its place in the cell, and a bonded neighbour is any atom within about 1.3 times the sum of the covalent radii, which at a saddle can be a mere contact. Energies count from the surface before the step, with any arriving gas far away. An imaginary wavenumber is from DFT's curvature along a direction that the optimiser's model gave, so its size is a lower limit. Stiff vibrations are the harmonic ones above 1300 cm⁻¹, of the atoms around the reacting bonds alone. Bader's charges are left out where their basins were doubtful, and on a slab with covalent bonds between like atoms, where their signs can mislead. Löwdin's are on another scale, and are too positive by the electrons that their orbitals miss, as their mean shows. A slab's gap and edges are those of the whole thin slab at its k-points, surface states and underside included, so they aren't the material's own. Those points omit Γ, so they can overstate even the slab's gap, and serve only to compare states. Where a molecule has no bound empty level, its LUMO is a state of its box. The dipole is the whole cell's, and is positive where its positive end is on top.", "in_order": [{"state": "the surface before the step", "is": "a minimum", "lengths_Å": {"As4–As6": 2.57}, "bonded_neighbours_Å": {"As4": "As10 2.50, As11 2.50, As6 2.57", "As6": "As12 2.50, As14 2.50, As4 2.57"}, "loewdin_charges_e": {"As4": 0.08, "As6": 0.08, "mean of all atoms": 0.03}, "gap_eV": {"r²SCAN+rVV10": 1.23, "HSE06-D3(BJ)": 1.66}, "band_edges_from_the_vacuum_eV": {"r²SCAN+rVV10": {"highest_filled": -5.29, "lowest_empty": -4.06}, "HSE06-D3(BJ)": {"highest_filled": -5.51, "lowest_empty": -3.84}}, "dipole_e_Å": -0.42}, {"state": "the arriving gas", "is": "a molecule of H₂Se", "lengths_Å": {"Se75–H76": 1.46}, "stiff_vibrations_per_cm": [2427, 2441], "bonded_neighbours_Å": {"Se75": "H77 1.46, H76 1.46", "H76": "Se75 1.46"}, "loewdin_charges_e": {"Se75": -0.11, "H76": 0.12, "mean of all atoms": 0.04}, "homo_lumo_gap_eV": {"r²SCAN+rVV10": 5.63, "HSE06-D3(BJ)": 5.88}}, {"state": "the path's start", "is": "a minimum", "energy_eV": -0.24, "lengths_Å": {"Se75–As6": 3.84, "H76–As4": 3.47, "Se75–H76": 1.47, "As4–As6": 2.57}, "stiff_vibrations_per_cm": [2396, 2422], "bonded_neighbours_Å": {"As4": "As11 2.50, As10 2.51, As6 2.57", "As6": "As14 2.50, As12 2.51, As4 2.57", "Se75": "H76 1.47, H77 1.47", "H76": "Se75 1.47"}, "loewdin_charges_e": {"As4": 0.07, "As6": 0.08, "Se75": -0.05, "H76": 0.12, "mean of all atoms": 0.03}, "gap_eV": {"r²SCAN+rVV10": 1.24, "HSE06-D3(BJ)": 1.68}, "dipole_e_Å": -0.23}, {"state": "the saddle", "is": "a saddle", "energy_eV": 0.82, "lengths_Å": {"Se75–As6": 2.83, "H76–As4": 1.57, "Se75–H76": 2.24, "As4–As6": 2.53}, "angles_deg": {"H76–Se75–As6": 70, "As4–As6–Se75": 75, "Se75–H76–As4": 118, "As6–As4–H76": 88}, "imaginary_wavenumber_per_cm": 462, "stiff_vibrations_per_cm": [1757, 2370], "bonded_neighbours_Å": {"As4": "H76 1.57, As10 2.49, As11 2.52, As6 2.53", "As6": "As12 2.51, As4 2.53, As14 2.72, Se75 2.83", "Se75": "H77 1.47, As6 2.83", "H76": "As4 1.57"}, "loewdin_charges_e": {"As4": 0.27, "As6": 0.18, "Se75": -0.24, "H76": 0.08, "mean of all atoms": 0.03}, "gap_eV": {"r²SCAN+rVV10": 1.03, "HSE06-D3(BJ)": 1.46}, "dipole_e_Å": -0.45}, {"state": "the path's end", "is": "a minimum", "energy_eV": 0.6, "lengths_Å": {"Se75–As6": 2.51, "H76–As4": 1.51, "Se75–H76": 3.32, "As4–As6": 2.56}, "stiff_vibrations_per_cm": [2178, 2340], "bonded_neighbours_Å": {"As4": "H76 1.51, As10 2.48, As11 2.51, As6 2.56", "As6": "Se75 2.51, As12 2.53, As4 2.56, As14 2.96", "Se75": "H77 1.48, As6 2.51", "H76": "As4 1.51"}, "loewdin_charges_e": {"As4": 0.29, "As6": 0.23, "Se75": -0.17, "H76": 0.06, "mean of all atoms": 0.03}, "gap_eV": {"r²SCAN+rVV10": 0.86, "HSE06-D3(BJ)": 1.27}, "dipole_e_Å": -0.3}]}, "structures": {"about": "Positions in Å of the reacting groups and the atoms that hold them, with the vacuum along +z. The slab is periodic in its plane, so two bonded atoms may be printed a cell apart. The minima and saddles are r²SCAN+rVV10's.", "the path's start": "As4 6.19 6.22 16.74; As6 8.01 8.03 16.75; As10 7.17 4.41 15.31; As11 4.41 7.17 15.26; As12 9.81 7.06 15.30; As14 7.06 9.80 15.27; Se75 8.46 5.57 19.66; H76 7.14 4.97 19.84; H77 8.00 6.82 20.29", "the saddle": "As4 6.25 6.23 16.50; As6 8.11 7.87 16.99; As10 7.25 4.30 15.29; As11 4.31 7.24 15.24; As12 9.85 6.99 15.41; As14 7.12 9.80 15.34; Se75 8.31 5.94 19.05; H76 6.34 5.78 18.01; H77 7.63 7.03 19.77", "the path's end": "As4 6.27 6.20 16.42; As6 8.18 7.72 17.19; As10 7.26 4.22 15.29; As11 4.34 7.26 15.22; As12 9.87 6.95 15.48; As14 7.14 9.82 15.39; Se75 8.77 6.15 19.06; H76 5.74 5.72 17.76; H77 7.62 6.76 19.75"}, "run_times": ["relaxations with the learned potential PET-MAD and D3(BJ) (74 atoms): 26 s on 8 vCPUs (AMD EPYC).", "search for the step's paths with the learned potential PET-MAD and D3(BJ) (77 atoms): 587 s on 16 vCPUs (AMD EPYC).", "r²SCAN+rVV10 relaxation in our DFT code, with the learned potential PET-MAD choosing the steps, 10 runs (74 to 77 atoms): 61 to 344 s each on 16 vCPUs (AMD EPYC, Intel Xeon).", "r²SCAN+rVV10 single point in our DFT code, with a search for lower electronic states, 13 runs (74 to 77 atoms): 113 to 931 s each on 16 vCPUs (AMD EPYC, AMD EPYC 9755, Intel Xeon 6975P-C).", "r²SCAN+rVV10 relaxation of a molecule in our DFT code, with the learned potential PET-MAD choosing the steps (3 atoms): 20 s on 8 vCPUs (AMD EPYC).", "r²SCAN+rVV10 single point of a molecule in our DFT code, with a search for lower electronic states (3 atoms): 17 s on 8 vCPUs (AMD EPYC).", "r²SCAN+rVV10 search for saddles and their ends in our DFT code, with the learned potential PET-MAD choosing the steps (77 atoms): 758 s on 16 vCPUs (AMD EPYC).", "search for the lowest product with the learned potential PET-MAD and D3(BJ) (77 atoms): 148 s on 16 vCPUs (AMD EPYC).", "rev-vdW-DF2 single point in our DFT code, with a search for lower electronic states, 2 runs (74 to 77 atoms): 129 to 330 s each on 16 vCPUs (AMD EPYC 9755, Intel Xeon 6975P-C).", "RPBE single point in our DFT code, with a search for lower electronic states, 2 runs (74 to 77 atoms): 81 to 121 s each on 16 vCPUs (AMD EPYC, Intel Xeon 6975P-C).", "HSE06-D3(BJ) single point in our DFT code, with a search for lower electronic states (77 atoms): 26 s on one H100.", "ωB97M-V single point in our DFT code, with a search for lower electronic states (77 atoms): 65 s on one H100.", "rev-vdW-DF2 single point of a molecule in our DFT code, with a search for lower electronic states (3 atoms): 12 s on 8 vCPUs (AMD EPYC).", "RPBE single point of a molecule in our DFT code, with a search for lower electronic states (3 atoms): 6 s on 8 vCPUs (AMD EPYC).", "HSE06-D3(BJ) single point of a molecule in our DFT code, with a search for lower electronic states (3 atoms): 12 s on 8 vCPUs (AMD EPYC).", "HSE06-D3(BJ) single point in our DFT code, with a search for lower electronic states (74 atoms): 681 s on 16 vCPUs (AMD EPYC).", "rev-vdW-DF2 single points on 3 structures in our DFT code, with a search for lower electronic states (77 atoms): 619 s on 16 vCPUs (Intel Xeon).", "RPBE single points on 3 structures in our DFT code, with a search for lower electronic states (77 atoms): 561 s on 16 vCPUs (Intel Xeon).", "HSE06-D3(BJ) single points on 3 structures in our DFT code, with a search for lower electronic states (77 atoms): 73 s on one H100.", "r²SCAN+rVV10 force constants by finite differences in our DFT code, 4 runs (74 to 77 atoms): 542 to 1,497 s each on 16 vCPUs (AMD EPYC, Intel Xeon).", "r²SCAN+rVV10 force constants by finite differences in our DFT code (3 atoms): 35 s on 8 vCPUs (AMD EPYC)."]}